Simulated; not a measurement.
{"formula": "Sc4Nb2C3Bi3", "space_group": "C2/c", "property": "Bader charges", "method": {"name": "r²SCAN, with Bader's analysis of the density", "program": "our DFT code", "known_error": "In our tests on over 100 crystals, our DFT code's and VASP's mean charges of an element differed by 0.01 e in the median, and by about 0.3 e at most, in perchlorates, where our DFT code's match a calculation with all the electrons."}, "notes": ["A Bader charge is not an oxidation state: in a salt it's usually smaller, and in an alloy it also counts how the atoms share the space.", "Our own script averages the atoms' charges, and gives any maximum of the density on a bond between two like atoms of a non-metal or metalloid to those atoms.", "Electrons between the atoms, as in an electride, count as an atom's unless the density has a maximum there.", "The values leave out spin–orbit coupling."], "values": {"mean_charges_e": {"Sc": 1.58, "Nb": 1.29, "C": -2.11, "Bi": -0.85}, "mean_basin_volumes_Å3": {"Sc": 10.8, "Nb": 15.3, "C": 15.9, "Bi": 31.2}}, "structure": {"cell": {"a": 10.181, "b": 5.904, "c": 14.706, "beta": 103.09}, "sites": [["Sc", "8f", 0.1104, 0.0735, 0.0826], ["Sc", "8f", 0.2177, 0.0891, 0.4172], ["Nb", "8f", 0.0638, 0.4127, 0.926], ["C", "4c", 0.25, 0.25, 0], ["C", "8f", 0.0791, 0.262, 0.5], ["Bi", "4e", 0, 0.9051, 0.25], ["Bi", "8f", 0.1628, 0.4224, 0.2491]], "relaxed_in": "r²SCAN", "starting_structure": "a calculated one from the Open Quantum Materials Database"}, "ground_state": {"method": "r²SCAN", "program": "our DFT code", "energy_above_hull_meV_per_atom": 152, "magnetic_order": "none"}, "run_times": {"this_property": ["Our DFT code, r²SCAN single point with Bader charges (24 atoms, 243 k-points): 19 s on 16 vCPUs (AMD EPYC)."]}}